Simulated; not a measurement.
{"formula": "LaTcO4Br", "space_group": "C2/m", "property": "band gap", "method": {"name": "HSE06, without phonons or spin–orbit coupling", "program": "dft", "known_error": "In our one test on a magnet of a 4d or 5d metal HSE06's gap was about 2 eV wider than the measured one, and in 44 magnetic insulators of 3d metals it missed by 0.7 eV on average."}, "notes": ["Whether the gap is direct is judged in the zone of the magnetic cell, which is twice as large as the crystal's primitive cell and folds its bands.", "An atomic sphere holds only a third to three quarters of a 4d or 5d ion's spin.", "The remaining notes are on the crystal's structure and ground state.", "r²SCAN can choose the wrong magnetic order, or give one to a crystal that really has none."], "caution": "The crystal's structure or ground state is in some doubt; see the notes after the results.", "structure": {"cell": {"a": 10.866, "b": 7.383, "c": 7.1, "beta": 103.26}, "sites": [["La", "4i", 0.2276, 0, 0.1171], ["Tc", "4i", 0.3693, 0, 0.7246], ["O", "4i", 0.2885, 0, 0.4853], ["O", "4i", 0.468, 0, 0.2201], ["O", "8j", 0.1884, 0.3232, 0.1407], ["Br", "4i", 0.0193, 0, 0.7525]], "relaxed_in": "r²SCAN", "starting_structure": "a calculated one from the Alexandria database"}, "values": {"band_gap_eV": 1.79, "gap_type": "direct", "least_direct_gap_eV": 1.79, "sizes_of_the_largest_moments_within_atomic_spheres_μB": {"Tc": 0.42}}, "ground_state": {"method": "r²SCAN", "program": "dft", "energy_above_hull_meV_per_atom": 25, "band_gap_eV": 0.5, "magnetic_order": "antiferromagnetic", "kind_of_order_is_decided_in_this_method": false}, "notes_on_the_results": {"notes": ["The remaining notes are on the crystal's structure and ground state.", "The magnetic order is undecided, since the lowest states are too close to rank with confidence.", "The gap depends on the order: in r²SCAN and on the same k-points, another state, with a net moment of 1.0 μB per formula unit, has a gap that is 0.16 eV narrower."]}, "run_times": {"this_property": ["HSE06 single point with band energies (28 atoms, 16 k-points, bands at 3 k-points, spin-polarised): 31 s on 16 vCPUs (AMD EPYC)."]}}